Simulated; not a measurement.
{"formula": "Ag2CdSiS4", "space_group": "Pmn2_1", "property": "point defect", "of": {"defect": "F on S's site", "site": ["S", "2a", 0, 0.3945, 0.8677]}, "method": {"name": "HSE06 supercell at one k-point, with the atoms held where r²SCAN left them after a search in PBEsol, and corrected for its size", "program": "VASP 6.6.1, with our DFT code for the band gap and the permittivities, and pydefect 0.10.1 for the correction", "known_error": "Twenty donors' levels were 0.13 eV from measured ones on average, but the eight deeper than 0.1 eV were 0.3 off and the worst 1.2."}, "notes": ["Charges from +1 to −1 were calculated, in a supercell of 48 atoms whose images lie 9.7 Å apart. There, at one mean-value k-point, away from Γ, VASP relaxed twelve defect structures with PBEsol, and then, with r²SCAN, the best at each charge that the defect held. A relaxation stops, often at its first step in the second functional, once it is predicted to gain under 4 meV more in the first or 8 meV in the second, and that gain is counted. One that runs out of steps may have up to 50 meV left. The size correction (after Kumagai and Oba) uses a static permittivity of 8.1 to 9.3 by axis. Of three sites it is on the one that is lowest at a charge of +1, by 0.09 and 0.14 eV in PBEsol. Its other charges were started only there, and on another site its levels may differ.", "Only the nearest neighbours are listed, so longer bonds may be left out.", "The remaining notes are on the crystal's structure and ground state.", "r²SCAN puts Cu's and Ag's filled d levels too high, so such a compound's gap is typically 0.6 to 1.1 eV too narrow, and can close."], "values": {"host_band_gap_eV": 2.2, "stable_charges": [1, -1], "transition_levels": [{"charges": "+1/-1", "above_valence_band_eV": 1.75, "below_conduction_band_eV": 0.45}]}, "structure": {"cell": {"a": 7.649, "b": 7.043, "c": 6.607}, "sites": [["Ag", "4b", 0.2397, 0.1732, 0], ["Cd", "2a", 0, 0.3631, 0.4813], ["Si", "2a", 0, 0.6766, 0.9833], ["S", "2a", 0, 0.3945, 0.8677], ["S", "2a", 0, 0.6814, 0.3056], ["S", "4b", 0.2263, 0.828, 0.8799]], "relaxed_in": "r²SCAN", "starting_structure": "a calculated one from the Materials Cloud three-dimensional crystals database, as copied in the data set Massive Atomic Diversity"}, "ground_state": {"method": "r²SCAN", "program": "our DFT code", "energy_above_hull_meV_per_atom": 0, "magnetic_order": "none"}, "notes_on_the_results": {"notes": ["VASP then ran HSE06 on four of the defect's structures and on the perfect cell, with the atoms held. Those are the states that were stable in r²SCAN or might become so, and the hybrid hasn't tested any other charge. The valence-band top is the perfect cell's highest level, moved by r²SCAN's step from its k-point to the true top, and the gap of 2.2 eV is HSE06's by our DFT code.", "As the Fermi level rises through the gap, the defect's charge goes from +1 to −1. (+1/−1) lies 1.75 eV above the valence-band top and 0.45 eV below the conduction-band bottom. It takes more than one electron at once (negative U), and there the charge 0 lies 0.39 eV higher.", "Counting from the valence-band top, the study from r²SCAN's energies, in the same gap, has (+1/−1) at 1.57 eV.", "At a charge of +1, it has 1 Si at 1.61 Å, where S had 1 Si at 2.13 Å, 2 Ag at 2.56 Å and 1 Cd at 2.56 Å, and lies 0.7 Å off the site, and 2 Ag atoms have moved 0.7 Å away from the defect's site. At a charge of −1, it has 1 Si at 1.61 Å, where S had 1 Si at 2.13 Å, 2 Ag at 2.56 Å and 1 Cd at 2.56 Å, and lies 0.9 Å off the site, and one Cd atom has moved 1.4 Å off its site."]}, "run_times": {"this_property": ["Our DFT code, r²SCAN single point (16 atoms, 36 k-points): 16 s on 4 vCPUs (AMD EPYC).", "Our DFT code, HSE06 single point (16 atoms, 36 k-points): 73 s on 16 vCPUs (AMD EPYC).", "Our DFT code, r²SCAN single point with band energies (16 atoms, 54 k-points, bands at 4 k-points): 20 s on 4 vCPUs (AMD EPYC).", "Our DFT code, r²SCAN DFPT Γ-point phonons, permittivity and Born charges with their ground state (16 atoms, 48 k-points, further k-points of its own for the field's response): 98 s on 16 vCPUs (AMD EPYC).", "pydefect, finite-size charge corrections, 16 runs: 2 to 3 s each on 4 vCPUs, summing to 37 s.", "Its runs, timed or not, include those on the perfect crystal, and the semilocal search for the defect's structures."]}}